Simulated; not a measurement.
{"formula": "AgCrS2", "space_group": "R3m", "property": "surface energy and band edges", "of": {"face": "(1 0 -1 10)", "terminations": ["half a plane of Ag, with S at 0.35 Å and Cr at 0.91 Å beneath it as cut", "half a plane of Ag, with S at 0.31 Å and Cr at 0.79 Å beneath it as cut"]}, "method": {"name": "r²SCAN on a slab, with HSE06 for the band edges that are marked so", "program": "dft"}, "notes": ["The cut leaves half of one plane on each side, and a face that ends in a whole plane can have very different values.", "The cut breaks 11.6 Ag–S (2.41 to 2.71 Å), 4.6 Cr–S (2.39 to 2.45 Å) and 3.5 Ag–Cr (3.13 Å) bonds per nm², for the two new faces together.", "The slab's two sides differ, so its energy and stress are their means, and any pair of numbers is in the order of the terminations.", "The slab is bare and stoichiometric. A learned potential (PET-OMat) chose its cut and starting positions, from which r²SCAN relaxed it, with its middle held.", "The remaining notes are on the crystal's structure and ground state.", "A real form can lie above another if it is made at high pressure or temperature. DFT can also misrank two forms, as r²SCAN puts rutile above anatase, and hcp Co above bcc.", "r²SCAN can choose the wrong magnetic order, or give one to a crystal that really has none."], "caution": "Some of these results are doubtful; see the notes after them.", "values": {"mean_surface_energy_J_per_m2": null, "ionisation_energy_eV": null, "electron_affinity_eV": null}, "structure": {"cell": {"a": 3.529, "c": 20.387}, "sites": [["Ag", "3a", 0, 0, 0], ["Cr", "3a", 0, 0, 0.1537], ["S", "3a", 0, 0, 0.4206], ["S", "3a", 0, 0, 0.8816]], "relaxed_in": "r²SCAN", "starting_structure": "a measured one from the Crystallography Open Database", "slab": {"atoms": 80, "thickness_A": 17.0, "surface_cell": {"a": 3.53, "b": 24.49, "gamma": 90.0}}}, "ground_state": {"method": "r²SCAN", "program": "dft", "energy_above_hull_meV_per_atom": 13, "magnetic_order": "antiferromagnetic"}, "notes_on_the_results": {"notes": ["The slab, or the cell that it's set against, may not have kept the crystal's state of spins and orbitals, since the slab has under a quarter of that cell's gap. So its figures are unreliable, and none is given as a value.", "The remaining notes are on the crystal's structure and ground state.", "The crystal lies 13 meV per atom above another structure of this formula, one built by analogy with a form of AuCrS₂, in space group R-3m.", "Without a U, the gap in r²SCAN of a compound with moments on an open d shell can be several times too narrow."], "on_the_method": {"known_error": "None applies, since it gives no value."}}, "run_times": {"this_property": ["The learned potential PET-OMat, first guess at the structure, which DFT may not use (8 atoms): 12 s on 4 vCPUs (AMD EPYC).", "The learned potential PET-OMat, screening and relaxations of candidate slabs, 5 runs (at most 96 atoms): from 33 s (1 face) to 3.9 min (12 faces) on 16 vCPUs, summing to 11 min.", "r²SCAN single point, 25 runs (spin-polarised): from 12 s (16 atoms, 60 k-points) to 8.3 min (80 atoms, 48 k-points, cell with vacuum) on 16 vCPUs, summing to 62 min.", "r²SCAN single point, 6 runs (spin-polarised): from 20 s (8 atoms, 96 k-points) to 55 s (16 atoms, 24 k-points, cell with vacuum) on 4 vCPUs (AMD EPYC), summing to 2.8 min.", "r²SCAN relaxation in a fixed cell, 6 runs (spin-polarised, cell with vacuum): from 17 s (16 atoms, 15 k-points, 4 steps) to 16 min (80 atoms, 22 k-points, 9 steps) on 16 vCPUs (AMD EPYC), summing to 28 min.", "HSE06 single point with band energies (8 atoms, 64 k-points, bands at 4 k-points, spin-polarised): 32 s on 16 vCPUs (AMD EPYC).", "r²SCAN single point with band energies (8 atoms, 64 k-points, bands at 1 k-point, spin-polarised): 7 s on 4 vCPUs (AMD EPYC).", "r²SCAN single point with band energies (80 atoms, 48 k-points, bands at 16 k-points, spin-polarised, cell with vacuum): 11 min on 16 vCPUs (AMD EPYC).", "HSE06 single point (16 atoms, 24 k-points, spin-polarised, cell with vacuum): 15 min on 16 vCPUs (AMD EPYC).", "HSE06 single point (56 atoms, 6 k-points, spin-polarised, cell with vacuum): 97 min on 32 vCPUs (AMD EPYC).", "Together these used 86 vCPU-hours.", "These runs were for 8 cuts of its faces together."]}}